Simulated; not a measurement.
{"formula": "Ta4CrRu3", "space_group": "P4/mmm", "property": "magnetic ordering temperature, exchange couplings and magnons", "method": {"name": "r²SCAN linear response, with a classical Monte Carlo", "program": "The DFT code and UppASD 6.0.2"}, "notes": ["The spins are turned slightly, with all the electrons free to relax, and the energy is mapped on E = −Σ J e·e over pairs of unit vectors, so a positive J favours parallel spins.", "The Curie–Weiss temperature is much rougher than an ordering temperature, and can have the wrong sign where couplings compete.", "A coupling's neighbours are the number of such pairs that an atom of its first site has, on average.", "An element's sites are numbered as they come in the structure.", "The values leave out spin–orbit coupling.", "The remaining notes are on the crystal's structure and ground state.", "r²SCAN puts the magnetic metals Cr, Fe and Co too low in energy beside many of their compounds, so one that has been made can seem unstable, most of all where that element is among its competing phases.", "The magnetic orders were compared without spin–orbit coupling, which is strong on Ru, and can change which is lowest."], "caution": "Some of these results are doubtful; see the notes after them.", "values": {"curie_temperature_K": 114, "mean_field_temperature_K": 177, "curie_weiss_temperature_K": 177, "model_keeps_the_order": true, "magnon_bandwidth_meV": 241, "mean_spins_with_what_they_induce_μB": {"Ru1": 0.52}, "chief_couplings": [{"pair": "Ru1–Ru1", "distance_Å": 3.13, "neighbours": 4, "J_meV": 6.26}, {"pair": "Ru1–Ru1", "distance_Å": 4.42, "neighbours": 4, "J_meV": 0.67}, {"pair": "Ru1–Ru1", "distance_Å": 6.26, "neighbours": 4, "J_meV": 4.04}, {"pair": "Ru1–Ru1", "distance_Å": 7.0, "neighbours": 8, "J_meV": -0.19}, {"pair": "Ru1–Ru1", "distance_Å": 9.39, "neighbours": 4, "J_meV": 0.83}, {"pair": "Ru1–Ru1", "distance_Å": 12.51, "neighbours": 4, "J_meV": 0.34}, {"pair": "Ru1–Ru1", "distance_Å": 12.61, "neighbours": 2, "J_meV": 0.2}]}, "structure": {"cell": {"a": 3.129, "c": 12.614}, "sites": [["Ta", "2g", 0, 0, 0.1171], ["Ta", "2g", 0, 0, 0.3736], ["Cr", "1c", 0.5, 0.5, 0], ["Ru", "1d", 0.5, 0.5, 0.5], ["Ru", "2h", 0.5, 0.5, 0.2492]], "relaxed_in": "r²SCAN", "starting_structure": "a calculated one from the Alexandria database"}, "ground_state": {"method": "r²SCAN", "program": "dft", "energy_above_hull_meV_per_atom": 47, "magnetic_order": "ferromagnetic", "kind_of_order_is_decided_in_this_method": false}, "notes_on_the_results": {"notes": ["In this calculation it is a metal.", "All of one atom's couplings add up to: Ru1 +45.6 meV. The model fades them out between 12 and 24 Å, and each sum is of the faded ones, though the chief couplings are given whole.", "In the model this order is stable against every small turn, so no spiral, canting or other order lies lower.", "In one direction its order has next to no stiffness, since its layers or chains are hardly coupled or since couplings cancel, and a lone layer or chain of such spins never quite orders. So the Monte Carlo's figure is only an estimate: the temperature at which the order spreads across the finite sample that was simulated, or across one of its layers. Whether and where the real crystal orders would depend on its anisotropy and on quantum fluctuations, which are left out.", "The magnons are from linear spin-wave theory without anisotropy, and the stiffness D of ħω = Dq² is 237 meV Å², the geometric mean of three principal values that run from 12 to 1100. That is an exchange stiffness A of 0.40 pJ/m. But the long waves depend too much on distant couplings for that to be given as a value. The higher magnons would be broadened by the electrons' spin flips. The model holds these small moments at a fixed size, so its magnons may be far off.", "The response is on a k-mesh of 784 points, with a smearing of 0.1 eV.", "Moments this small change their size as they turn, which the model leaves out, so the temperatures may be wrong by a factor of two or more.", "A metal's distant couplings converge slowly. In our test on 142 metals of up to 16 atoms, by the force theorem, a k-mesh 1.5 times as fine, with the couplings faded out by 36 Å, changed the mean-field temperature by a median 1%. It changed those stiffnesses and magnon speeds that we would give as values by a median 3%, and one in ten by over 14%, and it reversed the order's stability against small turns in 9 of the metals.", "The remaining notes are on the crystal's structure and ground state.", "The magnetic order is undecided, since the lowest states are too close to rank with confidence. DFT often gives a metal weak moments that the real one lacks, so this one's may not be real."]}, "run_times": {"this_property": ["r²SCAN single point (8 atoms, 144 k-points, spin-polarised, light settings): 9 s on 4 vCPUs (AMD EPYC).", "r²SCAN single point with exchange couplings (8 atoms, 784 k-points, spin-polarised): 4.7 min on 8 vCPUs (Intel Xeon).", "UppASD, classical Heisenberg Monte Carlo temperature scan with the model's ground state and spin waves (1 spin and 229 couplings per cell, supercells of some thousands of spins): 4.3 min on 2 vCPUs (Intel Xeon).", "Together these used 47 vCPU-minutes."]}}